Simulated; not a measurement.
{"formula": "ZnMnO(AsO4)", "space_group": "Pnma", "property": "electronic permittivity and Born charges", "method": {"name": "HSE06 perturbation theory, with the ions held, on the structure from r²SCAN+U (U = 1.7 eV on Mn), in its magnetic order and averaged over that order's domains", "program": "dft", "known_error": "In our tests of HSE06 on 15 magnetic insulators, beside four in which it gave no value or didn't finish, the electronic permittivity was typically 6% from the measured one, and no crystal's mean error was much over 10%, except in two compounds of Eu, whose values were 20 and 51% too high."}, "notes": ["The indices and the reflectance, at normal incidence, hold well below the gap and above the vibrations, and the polarisability is by Clausius and Mossotti's relation. A single permittivity is a mean over directions, and the single index and the reflectance follow from the mean electronic permittivity. The principal indices are listed lowest first, and the birefringence is their spread.", "Tensors have x along a and y in the plane of a and b, and a Born tensor is that of the atom at its site's listed position, with a row for each direction of the field. An element's sites are numbered in the structure's order.", "The structure's stability wasn't tested in HSE06.", "The remaining notes are on the crystal's structure and ground state.", "In our tests on oxides, the gap in r²SCAN with a U missed measured ones by 0.5 eV on average, and was about as often too wide as too narrow.", "r²SCAN+U can choose the wrong magnetic order, or give one to a crystal that really has none."], "caution": "Some of these results are doubtful; see the notes after them.", "structure": {"cell": {"a": 8.028, "b": 6.121, "c": 8.261}, "sites": [["Zn", "4c", 0.0161, 0.25, 0.3066], ["Mn", "4a", 0, 0, 0], ["As", "4c", 0.3552, 0.25, 0.8327], ["O", "4c", 0.0103, 0.25, 0.5323], ["O", "4c", 0.1651, 0.25, 0.9178], ["O", "4c", 0.4012, 0.25, 0.4052], ["O", "8d", 0.128, 0.5227, 0.2153]], "relaxed_in": "r²SCAN+U (U = 1.7 eV on Mn)", "starting_structure": "a calculated one from the Materials Project"}, "values": {"electronic_permittivity": 3.59, "refractive_index": 1.89, "principal_refractive_indices": [1.756, 1.89, 2.026], "birefringence": 0.27, "reflectance_below_the_gap": 0.095, "electronic_polarisability_Å3_per_formula_unit": 11.2, "electronic_permittivity_tensor": [[3.08, 0, 0], [0, 4.1, 0], [0, 0, 3.57]], "born_charges_e": [{"site": "Zn", "mean": 2.18, "tensor": [[1.53, 0, -0.31], [0, 2.36, 0], [0.25, 0, 2.66]]}, {"site": "Mn", "mean": 3.43, "tensor": [[2.42, 0.61, 0.15], [-0.73, 4.66, 0.6], [0.24, 0.12, 3.22]]}, {"site": "As", "mean": 3.73, "tensor": [[3.83, 0, -0.64], [0, 3.56, 0], [0.03, 0, 3.79]]}, {"site": "O1", "mean": -1.62, "tensor": [[-1.42, 0, 0.53], [0, -1.14, 0], [0.59, 0, -2.29]]}, {"site": "O2", "mean": -1.87, "tensor": [[-2.57, 0, 0.67], [0, -1.62, 0], [0.62, 0, -1.44]]}, {"site": "O3", "mean": -2.15, "tensor": [[-1.2, 0, -0.18], [0, -3.52, 0], [-0.14, 0, -1.72]]}, {"site": "O4", "mean": -1.85, "tensor": [[-1.29, -0.24, -0.48], [-0.36, -2.15, -0.49], [-0.46, -0.57, -2.11]]}]}, "ground_state": {"method": "r²SCAN+U", "program": "dft", "energy_above_hull_meV_per_atom": 26, "magnetic_order": "ferromagnetic"}, "notes_on_the_results": {"notes": ["Where the gap without exact exchange is narrow or closed, as it is here, HSE06's electronic permittivity can be far off.", "The remaining notes are on the crystal's structure and ground state.", "The crystal's relaxation began in space group P2_12_12_1 with 32 atoms in the primitive cell, and ended within 0.03 Å of the higher symmetry of space group Pnma.", "The gap depends on the magnetic order: on the k-points of the final runs in r²SCAN+U, an order with opposed spins at +1.5 meV per Mn has a gap about 0.4 eV wider than the given order's."]}, "run_times": {"this_property": ["HSE06 single point (32 atoms, 24 k-points, spin-polarised): 17 min on 16 vCPUs (Intel Xeon).", "HSE06 DFPT permittivity and Born charges with their ground state (32 atoms, 24 k-points, further k-points of its own for the field's response, spin-polarised): 19 min on 32 vCPUs (Intel Xeon).", "Together these used 15 vCPU-hours."]}}